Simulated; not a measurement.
{"formula": "Cr2Pd6Au", "space_group": "Fmmm", "property": "altermagnetism and spin splitting", "method": {"name": "r²SCAN", "program": "dft", "known_error": "Its classing of a given order agreed with a second analysis for all 137 antiferromagnets in our tests, so it is as sure as the calculated order and structure."}, "notes": ["In the calculated order, spins are opposed in all of the Cr–Cr pairs at 2.80 Å and in none at 3.97 Å. The real crystal's pattern can be another.", "The values leave out spin–orbit coupling.", "The remaining notes are on the crystal's structure and ground state.", "r²SCAN puts the magnetic metals Cr, Fe and Co too low in energy beside many of their compounds, so one that has been made can seem unstable, most of all where that element is among its competing phases.", "r²SCAN can give a metal moments that are too large, or that the real one lacks, and can choose the wrong order."], "values": {"is_altermagnet": false, "largest_spin_moment_within_a_sphere_μB": 3.28}, "structure": {"cell": {"a": 3.971, "b": 11.453, "c": 11.895}, "sites": [["Cr", "8i", 0, 0, 0.3332], ["Pd", "8h", 0, 0.3333, 0], ["Pd", "16m", 0, 0.1624, 0.1694], ["Au", "4a", 0, 0, 0]], "relaxed_in": "r²SCAN", "starting_structure": "a calculated one from the Alexandria database"}, "ground_state": {"method": "r²SCAN", "program": "dft", "energy_above_hull_meV_per_atom": 19, "magnetic_order": "antiferromagnetic"}, "notes_on_the_results": {"notes": ["It isn't an altermagnet, since a translation takes one spin's atoms to the other's, which makes the two spins' bands the same at every k-point. None of the orders that were searched is one."]}}